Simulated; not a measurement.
{"formula": "La3NiRu", "space_group": "Pmmn", "property": "orbital make-up of the electronic states", "method": {"name": "r²SCAN, with Löwdin's projections of the states", "program": "our DFT code", "known_error": "In our tests on 61 crystals, our DFT code and VASP agreed within 0.05 eV on a centre and 1 point on a share nine times in ten, but another choice of orbitals often changes a share by 10 to 60% of itself, and typically moves a centre by 0.1 eV, or by 0.3 for an early metal's d and 0.7 for a metal's p."}, "notes": ["Our DFT code projects the states on free atoms' orbitals, made orthogonal by Löwdin's method, and our own script averages over energy, so counts and shares are approximate.", "A shell's centre is the mean energy of the middle 80% of its filled states, over all its element's atoms, and its marks are the means around their 10% and 90% points. Its count includes its share of the bonds, so a formally empty shell has one too.", "Energies are from the Fermi level, and states are counted down to −12 eV, or −17 for La 5d. A shell may have gaps between its marks, so its centre is a mean and needn't be a level. Weight in a distant band can pull a mark far out, and the centre too.", "Densities of states are of both spins, and are converged to about 5%, except beside narrow peaks and in dips. Those at the Fermi level are averaged over about 0.1 eV, so beside a steep edge they take in its tail.", "The rest of the states lies in shells that aren't named, such as most elements' outer s, or in no orbital, as between the atoms. Most metals' empty p shells aren't projected on, so their neighbours' counts and shares take in part of that weight.", "The d shell of La is wide enough to take in part of the neighbours' states, so its weight in the filled states and at the Fermi level can be too high.", "The f shell of La is empty in the free atom, so its count is mixed in from other states, and its weight in the filled states and at the Fermi level depends much on the projection."], "caution": "The crystal's structure or ground state is in some doubt; see the notes after the results.", "values": {"filled_shells": {"La 5d": {"electrons_per_atom": 2.3, "centre_eV": -1.68, "lower_mark_eV": -3.1, "upper_mark_eV": -0.3}, "La 4f": {"electrons_per_atom": 0.2, "centre_eV": -1.43, "lower_mark_eV": -2.6, "upper_mark_eV": -0.2}, "Ni 3d": {"electrons_per_atom": 8.8, "centre_eV": -1.76, "lower_mark_eV": -2.5, "upper_mark_eV": -1.0}, "Ru 4d": {"electrons_per_atom": 7.4, "centre_eV": -1.93, "lower_mark_eV": -2.9, "upper_mark_eV": -0.8}}, "states_at_the_fermi_level_per_eV_per_atom": 0.83, "mean_states_per_eV_per_atom_in_ranges_from_the_fermi_level": {"−1.5 to 0 eV": 1.19, "−0.3 to 0 eV": 0.91, "0 to 0.3 eV": 0.79, "0 to 1.5 eV": 1.02}, "shares_at_the_fermi_level_percent": {"La 5d": 59, "Ru 4d": 13, "Ni 3d": 7, "La 4f": 6, "the rest": 15}, "states_at_the_fermi_level_per_eV_per_atom_of_its_element": {"La 5d": 0.82, "La 4f": 0.078, "Ni 3d": 0.3, "Ru 4d": 0.53}}, "structure": {"origin_choice": 2, "cell": {"a": 3.926, "b": 10.012, "c": 6.633}, "sites": [["La", "2a", 0.25, 0.25, 0.2472], ["La", "4e", 0.25, 0.0662, 0.7394], ["Ni", "2b", 0.25, 0.75, 0.0689], ["Ru", "2b", 0.25, 0.75, 0.4661]], "relaxed_in": "r²SCAN", "starting_structure": "a calculated one from the Alexandria database"}, "ground_state": {"method": "r²SCAN", "program": "our DFT code", "energy_above_hull_meV_per_atom": 83, "magnetic_order": "ferromagnetic", "kind_of_order_is_decided_in_this_method": false}, "notes_on_the_results": {"notes": ["Within 1.5 eV of the Fermi level the density of states, per eV and atom and averaged over about 0.1 eV, is highest (2.32) at the lower end of that range. Within 1.5 eV of the Fermi level it is lowest (0.79) at +0.20 eV.", "The remaining notes are on the crystal's structure and ground state.", "The magnetic order is undecided, since a rougher run with opposed spins, which are slight within the atomic spheres, ended near or below parallel spins and wasn't followed up. DFT often gives a metal weak moments that the real one lacks, so this one's may not be real."]}, "run_times": {"this_property": ["Our DFT code, r²SCAN single point with density of states (10 atoms, 216 k-points, 1,190-point k-mesh for the density of states, spin-polarised): 95 s on 16 vCPUs (AMD EPYC)."]}}